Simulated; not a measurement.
{"formula": "Ta2PdS6", "space_group": "C2/m", "property": "point defect", "of": {"defect": "Pd vacancy"}, "method": {"name": "r²SCAN+rVV10 supercell at one k-point, searched from several starting structures in PBEsol, corrected for its size, and set against HSE06's band edges", "program": "VASP 6.6.1, with our DFT code for the band edges and the permittivity, and pydefect 0.10.1 for the correction", "known_error": "This sort of defect wasn't checked systematically, but donors' levels deeper than 0.1 eV were 0.4 eV from measured ones on average, and anion vacancies' 0.6 eV; formation energies were 0.5 eV off for Schottky and Frenkel pairs, nearly all in halides, and a like calculation of neutral oxygen vacancies was 0.8 eV off; those tests had no host whose gap r²SCAN closes."}, "notes": ["Charges from +2 to −2 were calculated, in a supercell of 54 atoms whose images lie 9.8 Å apart. There, at one mean-value k-point, away from Γ, VASP relaxed 26 defect structures with PBEsol, and then, with r²SCAN+rVV10, the best at each charge that the defect held. A relaxation stops, often at its first step in the second functional, once it is predicted to gain under 4 meV more in the first or 8 meV in the second, and that gain is counted. One that runs out of steps may have up to 50 meV left. The size correction (after Kumagai and Oba) uses a static permittivity of 6 to 62 by axis, from our DFT code's perturbation theory with r²SCAN. That functional gives this crystal next to no gap, so the permittivity is a rough one, from a coarse k-mesh that avoids the points of high symmetry, and with the response to a field in HSE06.", "The values leave out spin–orbit coupling."], "caution": "Some of these results are doubtful; see the notes after them.", "structure": {"cell": {"a": 11.893, "b": 3.278, "c": 9.992, "beta": 115.71}, "sites": [["Pd", "2a", 0, 0, 0], ["Ta", "4i", 0.3151, 0, 0.7059], ["S", "4i", 0.0128, 0, 0.241], ["S", "4i", 0.2172, 0, 0.1277], ["S", "4i", 0.3397, 0, 0.4592]], "relaxed_in": "r²SCAN+rVV10", "starting_structure": "a measured one from the Crystallography Open Database"}, "values": {"host_band_gap_eV": 0.3, "stable_charges": [2, 0, -2], "further_charges_may_be_stable": true, "transition_levels": [{"charges": "+2/0", "above_valence_band_eV": 0.1, "below_conduction_band_eV": 0.21}, {"charges": "0/-2", "above_valence_band_eV": 0.29, "below_conduction_band_eV": 0.01}], "formation_energy_with_fermi_level_at_valence_band_top_eV": {"+2": 1.11, "+1": 1.35, "0": 1.31, "-2": 1.9}, "formation_energy_with_fermi_level_in_mid_gap_eV": 1.31, "growth_for_these_energies": {"favours_the_defect": "most", "chemical_potentials_from_elements_at_0_K_eV": {"Pd": -1.13}, "in_equilibrium_with": ["solid TaS₃ from the Materials Project"]}, "opposite_growth": {"chemical_potentials_from_elements_at_0_K_eV": {"Pd": -0.41}, "in_equilibrium_with": ["solid Ta₂Pd₃S₈ (structure by analogy)", "solid Pd₉Ta₂₀S₅₀ from the Materials Project"], "adds_to_formation_energy_eV": 0.72}}, "ground_state": {"method": "r²SCAN+rVV10", "program": "our DFT code", "energy_above_hull_meV_per_atom": 0, "magnetic_order": "none"}, "notes_on_the_results": {"notes": ["Aligned by the mean electrostatic potential, HSE06's valence-band top lies 0.30 eV below r²SCAN+rVV10's, and its conduction-band bottom 0.09 eV above r²SCAN+rVV10's, whose bands overlap by 0.08 eV with the supercell's settings. Since its bands meet or nearly do, r²SCAN+rVV10's edges needn't be the same states as HSE06's, so whatever rests on them is rough. Unless it is said below, a deep level stays put while those edges move, so its depth changes by that edge's shift.", "The level (+2/0) takes more than one electron at once (negative U), and there the charge +1 lies 0.13 eV higher. The level (0/−2) is where those two charges cross, but the charge −1 may be stable between them, since not every starting structure settled in the search for a distortion that traps its hole. The charge of 0 may not be stable at all, since the state at a charge of −1 may lie lower.", "At a charge of −2, its 4 nearest S (at first 2.34 Å away) move about 0.1 Å outwards. At a charge of 0, one S atom nearby moves 1.2 Å towards the site, and then has 1 S at 2.07 Å. At a charge of +2, its 4 nearest S (at first 2.34 Å away) move by 0.2 to 0.8 Å inwards, and 4 atoms have between them formed 2 S–S bonds of 2.08 Å.", "At a charge of −2 at least one starting structure didn't settle, or rearranged the whole cell, and is left out. At a charge of 0 or above, the vacancy's holes can bond the anions around it in many ways. So further starting structures brought those anions together, or moved one towards the empty site. The most promising new structures, if any, were also relaxed in r²SCAN+rVV10, and count where it finds them clearly lower. A still lower one isn't ruled out. That near the valence-band top, and at so high a charge, (+2/0) may not lie in the gap at all, given the error of the correction for the cell's size. Not every starting structure settled in the search for a distortion that traps a hole at a charge of −2, so a lower state at a charge of −1 may have been missed.", "These further numbers aren't settled. By r²SCAN+rVV10's own states, at +2, +1, 0, −1 and −2, (−1/−2) lies 0.02 eV inside the valence band.", "The level (+2/0) lies inside r²SCAN's own valence band, and would leave the gap if it moved with that edge to HSE06's. The level (0/−2) lies inside r²SCAN's own conduction band, and would leave the gap if it moved with that edge to HSE06's. The level (0/−2) lies so near the conduction-band bottom that the charge −2 may not be stable. Only the nearest neighbours are listed, so longer bonds may be left out.", "The remaining notes are on the crystal's structure and ground state.", "The ground state's bands, in r²SCAN+rVV10, touch or overlap only slightly, and that functional can close a real gap."]}, "run_times": {"this_property": ["Our DFT code, r²SCAN single point (9 atoms, 54 k-points): 6 s on 4 vCPUs (AMD EPYC).", "Our DFT code, r²SCAN single point (9 atoms, 525 k-points): 9 s on 16 vCPUs (AMD EPYC).", "Our DFT code, r²SCAN single point with band energies, 3 runs (9 atoms, 288 k-points): from 7 s (bands at 63 k-points) to 29 s (bands at 1,215 k-points) on 16 vCPUs, summing to 50 s.", "Our DFT code, r²SCAN single point with band energies (9 atoms, 288 k-points, bands at 25 k-points): 15 s on 4 vCPUs (AMD EPYC).", "Our DFT code, HSE06 single point with band energies, 3 runs (9 atoms, 108 k-points): from 2.1 min (bands at 6 k-points) to 2.4 min (bands at 11 k-points) on 16 vCPUs (AMD EPYC), summing to 6.8 min.", "Our DFT code, HSE06 single point (9 atoms, 108 k-points): 93 s on 16 vCPUs (AMD EPYC).", "Our DFT code, r²SCAN single point with band energies (9 atoms, 108 k-points, bands at 4 k-points): 9 s on 4 vCPUs (AMD EPYC).", "Our DFT code, r²SCAN DFPT permittivity and Born charges with their ground state, stopped by an error (9 atoms, 54 k-points): 68 s on 16 vCPUs (AMD EPYC).", "Our DFT code, HSE06 DFPT permittivity and Born charges with their ground state (9 atoms, 54 k-points): 29 min on 16 vCPUs (AMD EPYC).", "Our DFT code, r²SCAN DFPT Γ-point phonons with their ground state (9 atoms, 54 k-points): 3.5 min on 16 vCPUs (AMD EPYC).", "pydefect, finite-size charge corrections, 21 runs: 2 to 4 s each on 4 vCPUs, summing to 53 s.", "Its runs, timed or not, include those on the perfect crystal, and any on an element, but not those behind its hull of competing phases."]}}